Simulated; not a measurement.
{"material": "A free film of polar orthorhombic (Pca2₁) HfO2 with (001) faces, 6 layers of cations thick, in a 1×2 cell, at its crystal's own lattice, with 2 × (OH⁻ added on the polarisation's positive face and H⁺ added on its negative one) in the cell, doped with 1 × (1 Ca for Hf and 1 O vacancy) in the cell", "series": ["A free film of polar orthorhombic (Pca2₁) HfO2 with (001) faces, 6 layers of cations thick, in a 1×2 cell, at its crystal's own lattice, with 2 × (OH⁻ added on the polarisation's positive face and H⁺ added on its negative one) in the cell, doped with 1 × (a dopant's neutral group) in the cell. What changes is the dopant.", "A free film of HfO2, 6 layers of cations thick, with 4 in each, at its crystal's own lattice, doped with 1 × (1 Ca for Hf and 1 O vacancy) in the cell. What changes is the phase and its face.", "A free film of a compound in the phase polar orthorhombic (Pca2₁) with (001) faces, 6 layers of cations thick, in a 1×2 cell, at its crystal's own lattice, with 2 × (OH⁻ added on the polarisation's positive face and H⁺ added on its negative one) in the cell, doped with 1 × (1 Ca for the host's cation and 1 O vacancy) in the cell. What changes is the compound."], "method": "Plane-wave PAW DFT in VASP 6.6.1, with static nuclei and a 600 eV cutoff, on a neutral periodic film of Hf23CaO49H4 with 14 Å of vacuum and a dipole correction. It was cut from the crystal's r²SCAN+rVV10 structure (indexed on a cell of 5.225, 5.015 and 5.038 Å at 90.0°, 90.0° and 90.0°), with a face of 5.015 × 10.449 Å at 90.0°. Energies are on a 2×1 k-mesh that is shifted off Γ. Levels are on a 2×1 one with Γ, which can miss a band's edge, and so are HSE06's energies, as differences from r²SCAN+rVV10's. One-shot HSE06 is HSE06's energy and levels on r²SCAN+rVV10's orbitals, without self-consistency. There is no vibrational energy, substrate or electrode. The cell has 24 cation sites, 4 in each layer, so the dopants aren't dilute. At each depth the learned potential PET-MAD, with an electrostatic term of ours, searched their sites and surroundings, from the undoped film's r²SCAN+rVV10 structure. The dopants stay in the named layers of cations, or for an anion beside them, and anything that only balances their charge may lie about a layer further. The middle is only 2 layers under a face's, so it isn't the bulk. It is both central layers, which dopants may share, so the sign of the vacuum's step there can depend on which the search took. The faces' water and hydroxyls start as in the undoped film. Their protons may move, and their O may be replaced or taken, but they weren't otherwise searched again. A vacancy is the undoped film's site that ends empty, so one at an adsorbed water's or hydroxyl's place means that this has filled the vacancy in the lattice. r²SCAN+rVV10 relaxed the lowest few, with every atom free and steps from PET-MAD, and the other functionals' values are single points on the lowest that keeps the phase, or failing that the lowest. For the solution energy the undoped film takes up 1 cation of rock-salt CaO and gives off 1 cation of monoclinic HfO2. By our own mark, a doped film keeps its phase if the bonds of the half of its cations that lie furthest from the dopants are, as vectors, within 0.16 Å of the undoped film's on average.", "known_errors": ["r²SCAN+rVV10's segregation energies, against 4 estimated from annealed surfaces (Y in ZrO2 and Al2O3, Ca in MgO and Mg in Al2O3): 143% off on average (our mark is 50%), and 3 are too large in size; 4 of 4 have the right sign. This missed our marks. Their trends across dopants, and the solution energies, are unchecked.", "The crystals' ionisation energies in HSE06, one-shot or self-consistent, against 9 from photoemission on oxides and GaN: 7% off on average (our mark is 10%), and 3 are too large in size; the changes between them are 71% off (mark 50%), and 24 of 27 go the right way. This missed our marks.", "A search with twice the effort, from another seed, found a lower form, by over 0.05 eV a cell, in 3 of 35 of the dopants' depths that keep their phase. The largest gain was 1.05 eV a cell, or 70% of their mean solution energy.", "With hydrogen on the faces, the levels depend on which of several nearly tied arrangements is lowest. In 33 of our first 94 watered films with several forms, those within 0.1 eV of each other differed by over 0.5 eV in the vacuum's step, and by up to 1.9 eV, or 30% of an ionisation energy.", "In PBEsol, Quantum ESPRESSO's energies for each area differ from VASP's by 1.1% on average, in 82 of our bare films.", "On average over the 348 of our bare HfO2 films that had both, one-shot HSE06 differs from self-consistent HSE06 by 0.3% in the energy for each area, +0.05 eV (+0.6%) in the ionisation energy and +0.13 eV (+2.5%) in the gap.", "Another code, our DFT code, with its own PAW files, puts the polar, antipolar and tetragonal crystals' r²SCAN+rVV10 energies over the monoclinic's within 2.1 meV per cation of VASP's, and within 3.5%.", "A dopant's own empty level may be further off. One-shot gaps are wider than self-consistent ones by 10% in TiO2, 32% in CeO2, and within 5% of them in our other compounds that had both.", "A doped film often has several nearly tied forms, and which is lowest can change the vacuum's step by 1 eV, or as much as its whole size."], "doubts": ["Some of these results are doubtful; see the notes after them."], "thickness_at_the_crystal's_density_nm": 1.51, "the_polarisation's_positive_face": "bottom", "segregation_energy_eV_per_Ca": {"about": "The film's energy with the dopants there, over that with them in its middle.", "in the top layer": {"r²SCAN+rVV10": -1.006, "r²SCAN": -0.876, "PBEsol": -0.849, "LDA": -0.979, "one-shot HSE06": -0.806, "methods_agree_on_the_sign": "yes"}, "in the bottom layer": {"r²SCAN+rVV10": -0.513, "r²SCAN": -0.429, "PBEsol": -0.403, "LDA": -0.413, "one-shot HSE06": -0.351, "methods_agree_on_the_sign": "yes"}}, "about_the_edges": "Against the vacuum beside each face. The film's own edges are its last filled and first empty levels, wherever in the film they lie.", "the_undoped_film's_own_edges_eV": {"r²SCAN+rVV10": {"top": {"ionisation_energy": 5.83, "electron_affinity": 1.64}, "bottom": {"ionisation_energy": 6.91, "electron_affinity": 2.72}, "gap": 4.19}, "one-shot HSE06": {"top": {"ionisation_energy": 6.58, "electron_affinity": 1.32}, "bottom": {"ionisation_energy": 7.66, "electron_affinity": 2.4}, "gap": 5.26}}, "about_the_sites": "Coordinations are Hoppe's effective ones, with their weighted bond lengths, and charges are Bader's. A vacancy's place is the undoped film's O site that is left over when the others are paired with the doped film's anions. Those often move so that two or more sites share the vacancy, and another of them, a few Å away, could then as well have been given.", "with_the_dopants": {"in the top layer": {"search": "PET-MAD relaxed 986 starts, of which 0 left the phase, and r²SCAN+rVV10 relaxed 6. Of PET-MAD's starts, 9 came from the forms that like dopants or hosts take. The others ended +0.06, +0.09, +0.14, +0.25 and +0.40 eV from this one.", "r²SCAN+rVV10_change_in_the_bonds_far_from_them_A": 0.01, "that_change_in_each_layer_from_the_top_A": [0.65, 0.28, 0.06, 0.02, 0.01, 0.0], "solution_energy_eV_per_Ca": {"r²SCAN+rVV10": -1.036, "r²SCAN": -1.048, "PBEsol": -1.051, "LDA": -1.099, "one-shot HSE06": -1.105, "methods_agree_on_the_sign": "yes"}, "change_from_the_undoped_film_in_the_top's_vacuum_over_the_bottom's_eV": {"r²SCAN+rVV10": 0.95, "r²SCAN": 0.95, "PBEsol": 0.92, "LDA": 0.94}, "the_film's_own_edges_eV": {"r²SCAN+rVV10": {"top": {"ionisation_energy": 6.6, "electron_affinity": 2.25}, "bottom": {"ionisation_energy": 6.72, "electron_affinity": 2.38}, "gap": 4.34}, "one-shot HSE06": {"top": {"ionisation_energy": 7.36, "electron_affinity": 1.87}, "bottom": {"ionisation_energy": 7.49, "electron_affinity": 1.99}, "gap": 5.5}}, "r²SCAN+rVV10_sites": [{"what": "Ca", "depth_under_the_top_layer_A": -0.28, "coordination": 4.8, "bond_A": 2.36, "bader_charge_e": 1.62}, {"what": "O vacancy", "depth_under_the_top_layer_A": -1.22, "distances_to_those_before_A": [1.63]}]}, "in the middle": {"search": "PET-MAD relaxed 669 starts, of which 112 left the phase, and r²SCAN+rVV10 relaxed 6. Of PET-MAD's starts, 20 came from the forms that like dopants or hosts take. The others ended +0.05, +0.05, +0.38, +0.38 and +0.38 eV from this one.", "r²SCAN+rVV10_change_in_the_bonds_far_from_them_A": 0.06, "that_change_in_each_layer_from_the_top_A": [0.42, 0.43, 0.31, 0.17, 0.04, 0.03], "solution_energy_eV_per_Ca": {"r²SCAN+rVV10": -0.03, "r²SCAN": -0.171, "PBEsol": -0.201, "LDA": -0.121, "one-shot HSE06": -0.299, "methods_agree_on_the_sign": "too close to tell"}, "change_from_the_undoped_film_in_the_top's_vacuum_over_the_bottom's_eV": {"r²SCAN+rVV10": 1.36, "r²SCAN": 1.36, "PBEsol": 1.3, "LDA": 1.31}, "the_film's_own_edges_eV": {"r²SCAN+rVV10": {"top": {"ionisation_energy": 6.92, "electron_affinity": 2.64}, "bottom": {"ionisation_energy": 6.63, "electron_affinity": 2.36}, "gap": 4.28}, "one-shot HSE06": {"top": {"ionisation_energy": 7.68, "electron_affinity": 2.27}, "bottom": {"ionisation_energy": 7.39, "electron_affinity": 1.98}, "gap": 5.4}}, "r²SCAN+rVV10_sites": [{"what": "Ca", "depth_under_the_top_layer_A": 5.1, "coordination": 5.9, "bond_A": 2.286, "bader_charge_e": 1.58}, {"what": "O vacancy", "depth_under_the_top_layer_A": 1.28, "distances_to_those_before_A": [4.16]}]}, "in the bottom layer": {"search": "PET-MAD relaxed 1165 starts, of which 0 left the phase, and r²SCAN+rVV10 relaxed 5. Of PET-MAD's starts, 10 came from the forms that like dopants or hosts take. The others ended +0.03, +0.13, +0.13 and +0.13 eV from this one.", "r²SCAN+rVV10_change_in_the_bonds_far_from_them_A": 0.02, "that_change_in_each_layer_from_the_top_A": [0.01, 0.02, 0.03, 0.07, 0.27, 0.91], "solution_energy_eV_per_Ca": {"r²SCAN+rVV10": -0.543, "r²SCAN": -0.6, "PBEsol": -0.604, "LDA": -0.534, "one-shot HSE06": -0.65, "methods_agree_on_the_sign": "yes"}, "change_from_the_undoped_film_in_the_top's_vacuum_over_the_bottom's_eV": {"r²SCAN+rVV10": -0.81, "r²SCAN": -0.82, "PBEsol": -0.76, "LDA": -0.75}, "the_film's_own_edges_eV": {"r²SCAN+rVV10": {"top": {"ionisation_energy": 5.27, "electron_affinity": 1.65}, "bottom": {"ionisation_energy": 7.17, "electron_affinity": 3.54}, "gap": 3.63}, "one-shot HSE06": {"top": {"ionisation_energy": 6.04, "electron_affinity": 1.32}, "bottom": {"ionisation_energy": 7.94, "electron_affinity": 3.22}, "gap": 4.72}}, "r²SCAN+rVV10_sites": [{"what": "Ca", "depth_under_the_top_layer_A": 12.9, "coordination": 5.0, "bond_A": 2.394, "bader_charge_e": 1.64}, {"what": "O vacancy", "depth_under_the_top_layer_A": 13.84, "distances_to_those_before_A": [2.13]}]}}, "r²SCAN+rVV10_structure_with_the_dopants_in_the_top_layer": {"cell_A": [[5.015, 0.0, 0.0], [0.0, 10.449, 0.0], [0.0, 0.0, 30.4]], "fractional_positions": {"H": "0.5107 0.1440 0.7698; 0.7621 0.8051 0.7411; 0.6798 0.4566 0.2429; 0.2929 0.1852 0.2302", "O": "0.6586 0.8857 0.7448; 0.4742 0.1311 0.7391; 0.5020 0.4027 0.7364; 0.8912 0.6650 0.7198; 0.9440 0.1863 0.6802; 0.0825 0.9339 0.6773; 0.0800 0.4329 0.6751; 0.4912 0.6146 0.6579; 0.4677 0.1202 0.6570; 0.5692 0.8729 0.6558; 0.5481 0.3639 0.6536; 0.9249 0.5686 0.5966; 0.0701 0.8128 0.5943; 0.9300 0.0626 0.5941; 0.0824 0.3157 0.5933; 0.4640 0.1319 0.5745; 0.5489 0.3821 0.5736; 0.4526 0.6319 0.5734; 0.5345 0.8805 0.5731; 0.0809 0.4389 0.5129; 0.9226 0.1867 0.5121; 0.9200 0.6869 0.5116; 0.0745 0.9361 0.5108; 0.5450 0.3699 0.4916; 0.4557 0.1185 0.4916; 0.4580 0.6209 0.4908; 0.5436 0.8701 0.4902; 0.0788 0.3139 0.4328; 0.9148 0.5620 0.4300; 0.0903 0.8097 0.4298; 0.9183 0.0623 0.4298; 0.5362 0.3821 0.4099; 0.4513 0.1292 0.4094; 0.4566 0.6315 0.4067; 0.5535 0.8806 0.4058; 0.8894 0.2022 0.3545; 0.0846 0.9381 0.3521; 0.9272 0.6892 0.3506; 0.0735 0.4438 0.3506; 0.4234 0.1284 0.3282; 0.5261 0.3708 0.3278; 0.5424 0.8764 0.3201; 0.4616 0.6229 0.3196; 0.8609 0.0582 0.2850; 0.0481 0.3081 0.2721; 0.1092 0.8234 0.2676; 0.9183 0.5728 0.2651; 0.5279 0.3974 0.2445; 0.4175 0.1243 0.2428", "Ca": "0.2928 0.7654 0.7091", "Hf": "0.7362 0.5059 0.6982; 0.3087 0.2722 0.6972; 0.7368 0.0123 0.6956; 0.2658 0.9796 0.6181; 0.2734 0.4839 0.6153; 0.7453 0.2314 0.6149; 0.7125 0.7381 0.6126; 0.2729 0.2662 0.5329; 0.7322 0.5163 0.5327; 0.7309 0.0180 0.5325; 0.2638 0.7686 0.5314; 0.2630 0.4855 0.4512; 0.7295 0.2311 0.4502; 0.7375 0.7348 0.4493; 0.2666 0.9825 0.4490; 0.2530 0.2678 0.3707; 0.7136 0.5134 0.3680; 0.2907 0.7710 0.3659; 0.7290 0.0253 0.3647; 0.7963 0.7360 0.2919; 0.2255 0.9964 0.2882; 0.2273 0.4697 0.2871; 0.6928 0.2351 0.2854"}}, "notes_on_the_results": {"doubts": ["With the host's own atoms put back, the film with the dopants in the middle relaxes in PET-MAD to 1.39 eV over the undoped film, so its values probably include a lasting rearrangement of the host or its protons.", "With the dopants in the middle, the bonds of a face's layer change by 0.42 Å, though the film passes our mark, so the values that count from it include that rearrangement."]}, "run_times": ["a crystal's r²SCAN+rVV10 relaxation in VASP, with steps from PET-MAD, 2 runs (2 to 12 atoms): 96 to 430 s each on 8 vCPUs (AMD EPYC).", "a search of the faces with the learned potential PET-MAD, 4 runs (36 to 78 atoms): 380 to 760 s each on 16 vCPUs (AMD EPYC, Intel Xeon).", "a film's r²SCAN+rVV10 relaxation in VASP, with steps from PET-MAD, 22 runs (77 to 78 atoms): 601 to 2,295 s each on 16 vCPUs (AMD EPYC, Intel Xeon).", "a search of the dopants' sites with the learned potential PET-MAD, 16 runs (77 atoms): 274 to 1,950 s each on 32 vCPUs (AMD EPYC, Intel Xeon).", "a search of the dopants' sites with the learned potential PET-MAD, 14 runs (77 atoms): 17 to 195 s each on 8 vCPUs (AMD EPYC, Intel Xeon).", "a film's single points in VASP, in r²SCAN+rVV10, r²SCAN, PBEsol and the LDA, with Bader's charges by critic2, 4 runs (77 to 78 atoms): 1,460 to 1,910 s each on 16 vCPUs (AMD EPYC).", "a film's one-shot HSE06 single point in VASP, after one in r²SCAN+rVV10, 4 runs (77 to 78 atoms): 570 to 645 s each on 32 vCPUs (AMD EPYC, Intel Xeon).", "a crystal's single points in VASP, in r²SCAN+rVV10, r²SCAN, PBEsol and the LDA, with Bader's charges by critic2, 2 runs (2 to 24 atoms): 56 to 327 s each on 8 vCPUs (AMD EPYC).", "a crystal's one-shot HSE06 single point in VASP, after one in r²SCAN+rVV10, 3 runs (2 to 24 atoms): 34 to 200 s each on 8 vCPUs (AMD EPYC).", "a crystal's r²SCAN+rVV10 relaxation in VASP, with steps from PET-MAD (12 atoms): 473 s on 16 vCPUs (AMD EPYC).", "a crystal's single points in VASP, in r²SCAN+rVV10, r²SCAN, PBEsol and the LDA, with Bader's charges by critic2 (12 atoms): 176 s on 16 vCPUs (AMD EPYC)."]}